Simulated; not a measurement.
{"formula": "TaNiZn", "space_group": "Pmma", "property": "plasma frequency and Fermi velocity", "method": {"name": "r²SCAN", "program": "The DFT code and BoltzTraP2 26.3.1", "known_error": "In our tests on 28 metals, its plasma frequencies missed the measured ones by 13% in the median and were mostly too high, most of all in the magnets Fe and FeSn, at 1.7 and 2.6 times the measured."}, "notes": ["BoltzTraP2 interpolated the bands from 410 irreducible k-points. The sums over the Fermi surface are at 300 K, without spin–orbit coupling. The plasma frequency is Drude's, unscreened. All electrons are taken to have one mean free path λ, which isn't calculated. Correlations that make electrons heavier are left out."], "values": {"plasma_frequency_eV": 4.25, "rms_fermi_velocity_1e5_m_per_s": 4.76, "resistivity_times_mean_free_path_1e-16_ohm_m2": 13.7, "lowest_plasma_frequency_eV": 2.19, "highest_plasma_frequency_eV": 6.06, "resistivity_times_mean_free_path_along_best_axis_1e-16_ohm_m2": 7.08, "resistivity_times_mean_free_path_along_worst_axis_1e-16_ohm_m2": 43.9}, "structure": {"cell": {"a": 4.208, "b": 2.705, "c": 7.314}, "sites": [["Ta", "2e", 0.25, 0, 0.2158], ["Ni", "2f", 0.25, 0.5, 0.9095], ["Zn", "2f", 0.25, 0.5, 0.5801]], "relaxed_in": "r²SCAN", "starting_structure": "a calculated one from the Alexandria database"}, "ground_state": {"method": "r²SCAN", "program": "dft", "energy_above_hull_meV_per_atom": 70, "magnetic_order": "none"}, "notes_on_the_results": {"notes": ["The plasma frequency is 6.06 eV along b, 3.55 along a and 2.19 along c, with a root mean square of 4.25. On their own k-mesh, these sums have 0.42 states per eV and atom at the Fermi level.", "The resistivity times λ is 7.08 × 10⁻¹⁶ Ω m² along b, 18.0 along a and 43.9 along c, with a harmonic mean of 13.7."]}, "run_times": {"this_property": ["r²SCAN single point with band energies, 2 runs (6 atoms, 504 k-points): 16 s (bands at 165 k-points) and 24 s (bands at 320 k-points) on 4 vCPUs (Intel Xeon).", "r²SCAN single point with band energies (6 atoms, 504 k-points, bands at 410 k-points): 17 s on 16 vCPUs (Intel Xeon).", "BoltzTraP2, band interpolation and Boltzmann transport, 2 runs (6 atoms, 6 bands): 4 s (165 irreducible k-points) and 5 s (410 irreducible k-points) on 4 vCPUs (Intel Xeon).", "Together these used 7.8 vCPU-minutes."]}}